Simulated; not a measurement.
{"formula": "Sr2Am(PO4)2", "space_group": "R-3m", "property": "magnetic ordering temperature, exchange couplings and magnons", "method": {"name": "r²SCAN fit to collinear orders' energies, with a classical Monte Carlo", "program": "The DFT code and UppASD 6.0.2", "known_error": "Our tests had too few crystals with such spins to give its error."}, "notes": ["These values belong to the calculated collinear order, which may well not be the real one, and another order would have others.", "The couplings are from the energies of collinear orders, with the relaxed crystal held. 6 runs were made, in cells of up to 26 atoms. The k-meshes have 60 to 64 points.", "The Curie–Weiss temperature is much rougher than an ordering temperature, and can have the wrong sign where couplings compete.", "With the same couplings, quantum spins S would have mean-field and Curie–Weiss temperatures (S + 1)/S times as large as these classical ones.", "The remaining notes are on the crystal's structure and ground state.", "Nearly all the compounds of Am from which the hull is built are copies of like elements' compounds, so a missing competing phase is likelier than usual.", "A partly filled 5f shell has several states in r²SCAN, and a calculation can end in one that is up to 0.1 eV per atom above the lowest, with another gap and another ranking of the magnetic orders. In our tests against measurement, r²SCAN bound trivalent americium too weakly, by about 0.8 eV for each Am atom, and tetravalent by 0.4. So it can make americium divalent where it really isn't.", "The ground state's moments on americium are the spins alone, without the orbital moments that spin–orbit coupling brings. In trivalent americium, the usual kind, the orbital moment cancels the spin, so americium may really have no moment.", "r²SCAN puts the filled 5f levels of americium too high and the empty ones too low, so the real gap may be much wider than r²SCAN's, as it was by 1.5 to 2 eV in our tests of three dioxides.", "The ground state's two gaps alone don't show whether spin–orbit coupling has inverted the bands.", "With spin–orbit coupling a gap in r²SCAN is usually too narrow, unless the bands are inverted, so it needn't be nearer the real one than the gap without.", "r²SCAN can choose the wrong magnetic order, or give one to a crystal that really has none."], "caution": "The crystal's structure or ground state is in some doubt; see the notes after the results.", "values": {"curie_temperature_K": null}, "structure": {"cell": {"a": 5.404, "c": 19.929}, "sites": [["Sr", "6c", 0, 0, 0.2074], ["Am", "3a", 0, 0, 0], ["P", "6c", 0, 0, 0.4076], ["O", "6c", 0, 0, 0.3306], ["O", "18h", 0.1555, 0.8445, 0.5659]], "relaxed_in": "r²SCAN", "starting_structure": "a guess, made by putting other elements into another crystal's structure, with its cell estimated from like compounds, by learned potentials and a fit to DFT's volumes"}, "ground_state": {"method": "r²SCAN", "program": "dft", "energy_above_hull_meV_per_atom": 32, "magnetic_order": "ferromagnetic", "kind_of_order_is_decided_in_this_method": false}, "notes_on_the_results": {"notes": ["Because of the f moments of Am, none of the figures below is given as a value.", "They are fitted to E = −Σ J e·e over pairs of unit vectors, so a positive J favours parallel spins. There are 3 couplings, out to 9.1 Å, which take in those of longer bonds. They have as many terms as there are energies, so nothing tests the fit. The spins are Am 7.0 μB, by the orders' net moments. Spin–orbit coupling is left out, and the functional describes the f moments of Am badly, so what follows may be far from the truth.", "The chief couplings in meV, each with the first atom's number of such neighbours: Am–Am +0.25 (6 at 5.40 Å), +0.02 (6 at 7.34 Å), 0.00 (6 at 9.11 Å).", "All of one atom's couplings add up to: Am +1.62 meV.", "In the model this order is stable against every small turn, so no spiral, canting or other order lies lower.", "In a classical Monte Carlo (UppASD) it orders at 4.2 K, against 6.3 K in mean field. The Curie–Weiss temperature is +6.3 K for these classical spins.", "Magnons, by UppASD's linear spin-wave theory without anisotropy: their band is 0.68 meV wide, and the stiffness D of ħω = Dq² is 2.0 meV Å², the geometric mean of three principal values that run from 0.71 to 3.2. That is an exchange stiffness A of 0.03 pJ/m.", "The remaining notes are on the crystal's structure and ground state.", "The magnetic order is undecided, since the lowest states are too close to rank with confidence.", "The gap depends on the order: in r²SCAN and on the same k-points, another state, with opposed spins and no net moment, has a gap that is 0.16 eV wider."]}, "run_times": {"this_property": ["r²SCAN single point, 6 runs (26 atoms, spin-polarised): from 17 s to 72 s (both of those: 64 k-points) on 16 vCPUs, summing to 3.7 min.", "UppASD, classical Heisenberg Monte Carlo temperature scan with the model's ground state and spin waves (1 spin and 9 couplings per cell, supercells of some thousands of spins): 19 s on 16 vCPUs (AMD EPYC).", "Together these used 65 vCPU-minutes."]}}